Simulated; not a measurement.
{"formula": "C8H9N3O", "space_group": "P-1", "property": "relaxed structure and formation energy", "method": {"name": "r²SCAN+rVV10", "program": "dft", "known_error": "On molecular and organic crystals with hydrogen in our tests, none with a Hubbard U, it put 14 formation energies 0.1 eV per atom below their measured enthalpies, and made volumes 5% too small, on average. Its competing phases and elements may have used any of our builds. Put on one zero, their energies agreed within 0.13 meV per atom in nine of ten, but about one magnetic run in fifty ended in another state."}, "notes": ["The hull is built from a list of measured and predicted phases of these elements, in the same method. Most of those were relaxed by a learned potential and then loosely by DFT, which in a few left the potential's cell as it was.", "The formation energy leaves out zero-point energy, which matters with so much hydrogen.", "The cohesive energy is relative to free atoms, and not to free molecules.", "An organic compound can lie far above the hull and still keep, since its bonds change only over high barriers.", "The groups are judged by their atoms' distances, and leave out bonds to metals.", "A label such as C1 counts that element's sites, in the structure's order.", "The formation energy is relative to graphite, H₂ molecules, O₂ molecules and N₂ molecules.", "Our list of phases has no other structure of this formula, so none was compared.", "In a crystal of molecules, the gap in r²SCAN+rVV10 was typically 35 to 45% narrower than by G₀W₀ in our tests."], "structure": {"cell": {"a": 6.552, "b": 7.086, "c": 8.64, "alpha": 76.69, "beta": 75.59, "gamma": 81.94}, "sites": [["C", "2i", 0.2009, 0.0562, 0.3087], ["C", "2i", 0.1999, 0.6487, 0.3577], ["C", "2i", 0.2208, 0.9721, 0.1797], ["C", "2i", 0.2431, 0.0851, 0.0169], ["C", "2i", 0.2457, 0.6798, 0.0653], ["C", "2i", 0.2699, 0.9965, 0.8895], ["C", "2i", 0.2957, 0.1128, 0.7295], ["C", "2i", 0.3021, 0.6977, 0.7747], ["H", "2i", 0.1951, 0.4992, 0.3499], ["H", "2i", 0.1879, 0.9752, 0.4322], ["H", "2i", 0.0531, 0.6977, 0.4356], ["H", "2i", 0.155, 0.6392, 0.7781], ["H", "2i", 0.2036, 0.2123, 0.2854], ["H", "2i", 0.2408, 0.2417, 0.9982], ["H", "2i", 0.4269, 0.5797, 0.7833], ["H", "2i", 0.3333, 0.659, 0.4089], ["H", "2i", 0.3494, 0.8014, 0.6609], ["O", "2i", 0.2409, 0.5035, 0.0835], ["N", "2i", 0.2238, 0.77, 0.1946], ["N", "2i", 0.2749, 0.7959, 0.9105], ["N", "2i", 0.3162, 0.2165, 0.6028]], "relaxed_in": "r²SCAN+rVV10", "before_relaxation": {"source": "a measured one from the Crystallography Open Database", "space_group": "P-1", "cell": {"a": 6.775, "b": 7.145, "c": 8.789, "alpha": 76.75, "beta": 76.82, "gamma": 83.47}, "sites": [["C", "2i", 0.1994, 0.0477, 0.3018], ["C", "2i", 0.2009, 0.641, 0.3473], ["C", "2i", 0.2216, 0.9661, 0.1753], ["C", "2i", 0.2458, 0.0817, 0.0137], ["C", "2i", 0.2464, 0.6787, 0.06], ["C", "2i", 0.2687, 0.9962, 0.8906], ["C", "2i", 0.2963, 0.1129, 0.7312], ["C", "2i", 0.3003, 0.706, 0.7717], ["H", "2i", 0.0789, 0.5693, 0.3691], ["H", "2i", 0.1846, 0.9694, 0.4064], ["H", "2i", 0.1876, 0.7195, 0.4275], ["H", "2i", 0.1888, 0.7512, 0.7155], ["H", "2i", 0.1984, 0.1837, 0.2869], ["H", "2i", 0.2452, 0.218, 0.996], ["H", "2i", 0.2999, 0.5659, 0.8098], ["H", "2i", 0.3202, 0.5502, 0.352], ["H", "2i", 0.4299, 0.7389, 0.6984], ["O", "2i", 0.2423, 0.5063, 0.076], ["N", "2i", 0.2247, 0.7669, 0.1872], ["N", "2i", 0.2741, 0.7983, 0.9076], ["N", "2i", 0.3172, 0.2133, 0.6067]]}}, "values": {"formation_energy_eV_per_atom": -0.087, "energy_above_hull_meV_per_atom": 243, "cohesive_energy_eV_per_atom": 4.85, "band_gap_eV": 2.23, "gap_is_direct": false, "least_direct_gap_eV": 2.28, "density_g_per_cm3": 1.44, "volume_Å3_per_atom": 8.97, "magnetic_order": "none", "covalent_groups_of_non_metals_per_formula_unit": {"C8H9N3O": 1}, "dimensions_of_bonding": 0, "is_polar": false, "nearest_neighbours_Å": {"C–H": 1.08, "C–N": 1.16, "C–O": 1.23, "C–C": 1.35}, "neighbours": {"C1": "2 H at 1.08 Å (119° apart) and 1 C at 1.35 Å", "C2 and C8": "3 H at 1.08 to 1.09 Å and 1 N at 1.46 Å", "C3 and C6": "2 C at 1.35 to 1.43 Å and 1 N at 1.39 to 1.41 Å", "C4": "1 H at 1.08 Å and 2 C at 1.35 and 1.43 Å (C–C–C 120°)", "C5": "1 O at 1.23 Å and 2 N at 1.38 Å", "C7": "1 N at 1.16 Å and 1 C at 1.42 Å (N–C–C 176°)", "H1, H2, H3, H4, H5, H6, H7, H8 and H9": "1 C at 1.08 to 1.09 Å", "O": "1 C at 1.23 Å", "N1 and N2": "3 C at 1.38 to 1.46 Å", "N3": "1 C at 1.16 Å"}, "lowest_mixture_of_other_formulas": [{"formula": "NH3", "space_group": "P2_13", "share_of_atoms": 0.381, "formation_energy_eV_per_atom": -0.365, "structure_is_from": "the Materials Project"}, {"formula": "C", "share_of_atoms": 0.357}, {"formula": "NH4CH2O2N", "space_group": "Ibam", "share_of_atoms": 0.262, "formation_energy_eV_per_atom": -0.731, "structure_is_from": "the Materials Project"}], "energy_above_that_mixture_meV_per_atom": 243}, "measured": ["The calculation began from the structure of COD 4028172 (Journal of Organic Chemistry, 2013, doi:10.1021/jo400364p).", "Measured: volume 9.58 Å³/atom (200 K, diffraction)."], "notes_on_the_results": {"notes": ["DFT reaches this structure both by itself and after a learned potential has taken the relaxation's first steps. No distortion of lower symmetry was looked for, except any that an order of spins or orbitals brings, so the crystal may be unstable against one.", "Its volume ends 6% smaller than in the measured structure from which it began. The calculation leaves out thermal and zero-point expansion.", "The strongest bonds, judged by their lengths, form separate C₈H₉ON₃ groups, and the shortest contact between those is H–O at 2.15 Å. Between atoms other than H it is C–O at 3.15 Å.", "No moments survive from a start with parallel spins.", "The band gap is indirect, from Γ to the zone-boundary point k = (0.5, 0.5, 0.5). The least direct gap lies at the zone-boundary point k = (0.5, 0.5, 0.5). Here k is in the reciprocal axes of the conventional cell."]}, "run_times": {"relaxation_and_ground_state": ["The learned potential PET-MAD, first guess at the structure, which DFT may not use (42 atoms): 40 s on 4 vCPUs (Intel Xeon).", "r²SCAN+rVV10 single point, 2 runs (42 atoms, spin-polarised): 6 s (24 k-points) and 6 s (30 k-points) on 16 vCPUs (AMD EPYC).", "r²SCAN+rVV10 relaxation, 5 runs (42 atoms): from 10 s (18 k-points, 7 steps) to 26 s (24 k-points, 18 steps) on 16 vCPUs, summing to 71 s.", "r²SCAN+rVV10 single point with band energies, 3 runs (42 atoms, 32 k-points): from 7 s (bands at 30 k-points) to 17 s (bands at 131 k-points) on 16 vCPUs (AMD EPYC), summing to 32 s.", "Together these used 33 vCPU-minutes."]}}